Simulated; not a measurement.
{"formula": "NbC", "space_group": "Fm-3m", "property": "a calculation that gave no result", "of": {"calculation": "a search for hops corrected by DFT", "settings": {"ion": "C", "by": "interstitial", "directions": 1}}, "method": {"name": "a search for hops corrected by DFT, for the crystal as relaxed in r²SCAN", "program": "UPET 0.3.1, and the DFT code"}, "structure": {"cell": {"a": 4.482}, "sites": [["Nb", "4a", 0, 0, 0], ["C", "4b", 0.5, 0.5, 0.5]], "relaxed_in": "r²SCAN", "starting_structure": "a measured one from the Crystallography Open Database"}, "ground_state": {"method": "r²SCAN", "program": "dft", "energy_above_hull_meV_per_atom": 5, "magnetic_order": "none"}, "notes_on_the_results": {"notes": ["No barrier is given for interstitial C, since DFT didn't settle the saddle in 10 steps from the learned potential's structure. The search ran in the learned potential PET-MAD, in a supercell of 54 atoms that repeats every 9.5 Å, with the crystal's lattice held. The interstitial is neutral, since the crystal is a metal. In PET-MAD the perfect supercell is slightly unstable: relaxed from small random shifts, its atoms end up to 0.09 Å from their sites, and its energy falls by 2.2 meV per atom, or 0.12 eV in all. The hops are those of the distorted supercell, with one of each kind standing for the rest. As the potential relaxes it in this supercell, without DFT, the interstitial can rest in several forms. The lowest turned up only along one of the paths, and is at (0.25, 0.25, 0.37), with 4 Nb at 2.05 to 2.23 Å and 2 C at 1.49 Å. Form A, which is 0.29 eV higher, is at (0.32, 0.32, 0.32), with 4 Nb at 2.07 to 2.17 Å and 1 C at 1.38 Å. Form B, which is 0.33 eV higher, is at (0.36, 0.50, 0.50), with 1 Nb at 1.95 Å and 1 C at 1.27 Å. In r²SCAN, the form that turned up along a path is the lowest, and form A is 0.11 eV higher and form B is 0.63 eV higher. Energies are counted from the interstitial's lowest form, and the potential's values, in the same supercell, are in brackets. Those, and the lengths of the hops, come from structures that the potential relaxed and DFT didn't. The interstitial's hop calculated in r²SCAN is one from form A to form B, of 1.38 Å along ⟨111⟩, with its saddle at 3.07 eV (0.84). DFT's steps broke off before they had settled the saddle at 3.07 eV, so that energy is only the last step's, and is no result. The potential's own energies, on structures that it relaxed and DFT didn't, give 0.84 eV in this supercell. Taken as they stand, DFT's give a path in all three directions at 3.07 eV. That figure comes from a run that broke down, so it is no result. The path also needs 1 other kind of hop, with a lower saddle, which only the potential calculated. The potential's own figures are also in doubt, since the interstitial's forms shift against each other by 0.38 eV between supercells of 54 and 324 atoms. Within one search, any second potential only recalculates the energies, with no atom moved, and its figures aren't given here."]}, "run_times": {"this_calculation": ["The learned potential PET-MAD, relaxations and nudged elastic bands for an interstitial's hops (55 atoms, at least 5 paths, minima and saddles relaxed again with 325 atoms): 3.6 min on 16 vCPUs (Intel Xeon).", "The learned potential PET-MAD, finite-difference Hessian to precondition DFT's steps, 4 runs (55 atoms): 29 to 36 s each on 4 vCPUs (Intel Xeon), summing to 2.2 min.", "r²SCAN single point, 40 runs (55 atoms, 5×5×5 k-mesh): 23 s to 2.3 min each on 16 vCPUs (AMD EPYC), summing to 39 min.", "Together these used 12 vCPU-hours."]}}